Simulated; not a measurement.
{"material": "amorphous SiO₂/largely crystalline HfO₂ with an oxide layer of 75% In and 25% Sr", "family": "dipole layers between amorphous silica and largely crystalline hafnia", "design": {"dopant": "In", "codopant": "Sr", "share": 25}, "added_cations_1e14_per_cm2": {"In": 5.44, "Sr": 1.81}, "method": "Learned potentials made this structure. NEP89 quenched the two films, and PET-MAD relaxed them, and then, with every mass set to 25 u, melted the middle of the stack at 5000 K, held it at 3200 K for 4.5 ps, cooled it to 1400 K in 9 ps and then to 100 K, and relaxed it. r²SCAN at 500 eV (PAW, Γ point, dipole correction) then relaxed it for up to 12 steps, towards 0.12 eV/Å. Atoms tagged 0 stayed where the potentials put them, and those tagged 2 moved as one body. The undoped stacks' and crystalline oxides' values were calculated beforehand in the DFT code, with the same PAW files. A threshold shift is the vacuum step of a blank, which is the same stack with a layer of HfO₂, less this stack's.", "check_against_measurements": "This method missed its check: for six elements, differences between mean shifts were 0.32 V off, where 0.25 was allowed and predicting no change gives 0.44. That supports a large change's direction, and not its size. The other quantities are unchecked. No measured shift was compared for In. Measured with Sr alone, in other stacks: the most negative of five caps of unknown dose (Kirsch et al., Applied Physics Letters, 2008), whose shifts were 0.25 to 0.6 V in size (Sivasubramani et al., VLSI Symposium 2007).", "limits": "There is no silicon channel, gate metal or fixed charge, and the layer was put at the interface by hand. The potentials have no explicit long-range electrostatics. PET-MAD's energies favour large dipoles more than r²SCAN's do, so it probably exaggerates differences between layers. The slab's free faces can set its gap. The melt's height is fixed by an assumed volume for each oxide, which the added thickness mostly repeats.", "note": "This is one small glass. Its step scatters from glass to glass by 0.6 to 1.2 V, depending on the layer, so only the mean of many is a prediction. A state's shares are as the DFT code divides it among the atoms, and another division would give other shares.", "zero_of_the_shifts": "The blank only adds HfO₂ to HfO₂, which should shift nothing, yet its vacuum step lies 0.26 ± 0.05 V from that of the stack with no layer, for an unknown cause. So the zero of these shifts is unsure by about that much, and those from the blank were mostly more negative than the measured ones.", "threshold_shift_of_all_cells_V": {"mean": -0.549, "standard_error": 0.076, "cells": 127, "mean_from_the_stack_with_no_layer": -0.278}, "r2SCAN": {"vacuum_step_hafnia_less_silica_eV": 0.074, "slab_gap_eV": 2.579, "highest_filled_state_shares": {"O": 0.94, "Si": 0.0, "Hf": 0.02, "Sr": 0.01, "In": 0.03}, "lowest_empty_state_shares": {"O": 0.58, "Si": 0.02, "Hf": 0.04, "Sr": 0.01, "In": 0.35}, "threshold_shift_V": -1.667, "largest_force_left_eV_per_angstrom": 0.151, "dopants": {"In": {"effective_coordination_number": 4.53, "oxygen_bond_angstrom": 2.133, "share_of_its_oxygens_on_Si": 0.1, "share_of_its_oxygens_on_Hf": 0.75}, "Sr": {"effective_coordination_number": 5.0, "oxygen_bond_angstrom": 2.513, "share_of_its_oxygens_on_Si": 0.22, "share_of_its_oxygens_on_Hf": 0.56}}, "Si_O_Si_bridges": 47, "oxygens_on_one_Si": 2, "O_O_bonds": 0}, "structure_from_the_learned_potentials": {"cell_angstrom": [10.5, 10.5, 29.0], "elements": "O O O Si O O Si O O Si Si Si O O Si Si O Si O Si O Si Si Si O O Si O Si O O O Si Si O O Si O O Si O O Si O O O O O O O O O O Si O Si Si O O Si O O O O O O O O Si O O O O O O O Hf Hf Hf Hf Hf Hf O Hf O Hf O O O O Hf O Hf O O O Hf O O Hf O O O O O O Hf Hf O O O O Hf Hf O O O O O O O O O O Hf O O O O O Hf Hf Hf Hf O Hf O Hf O O O O O Hf O O O Sr In O O O In In O O In O In Sr O In O", "tags": "1001000010000011101111011111001000101000010000101111001100011000011101012112222121111112122211222211221111112121212121112122212122112222121212211111111111111111111", "positions_angstrom": [[1.163, 10.442, 12.781], [1.394, 6.51, 7.411], [8.62, 4.161, 5.153], [0.363, 6.681, 11.063], [8.257, 10.079, 8.693], [5.277, 7.773, 5.625], [3.845, 8.242, 6.193], [9.301, 0.424, 6.592], [5.35, 8.188, 10.184], [4.896, 7.31, 8.904], [1.675, 0.043, 8.779], [8.517, 4.153, 8.281], [9.757, 8.275, 7.325], [2.667, 0.768, 7.742], [8.41, 10.202, 10.324], [6.981, 2.478, 11.064], [6.508, 2.698, 9.52], [6.628, 7.547, 6.479], [4.118, 6.061, 9.667], [2.506, 0.15, 11.885], [4.033, 2.172, 9.88], [6.475, 7.928, 11.338], [4.367, 3.67, 6.196], [4.167, 8.155, 13.018], [9.918, 10.043, 10.877], [9.642, 5.758, 11.647], [8.188, 5.262, 11.136], [0.556, 7.972, 12.024], [2.022, 5.938, 6.028], [6.277, 7.185, 8.046], [7.642, 8.964, 11.018], [3.202, 4.806, 6.062], [3.911, 0.792, 6.731], [8.727, 9.536, 7.243], [5.618, 2.331, 11.97], [3.847, 7.892, 7.797], [10.389, 9.448, 12.362], [3.892, 2.138, 5.773], [4.679, 3.568, 7.785], [0.535, 7.675, 8.131], [0.061, 2.708, 6.322], [7.781, 3.762, 11.667], [7.195, 4.681, 5.824], [7.486, 8.92, 6.411], [1.434, 8.998, 8.375], [0.747, 5.16, 5.311], [9.301, 9.485, 13.484], [3.81, 9.864, 5.95], [10.491, 7.133, 9.555], [7.795, 1.067, 11.042], [5.783, 8.339, 12.754], [3.1, 1.636, 12.239], [7.202, 4.192, 7.362], [10.064, 4.243, 5.973], [8.219, 6.931, 17.918], [3.35, 5.726, 11.087], [5.148, 2.332, 8.714], [7.341, 6.294, 5.762], [0.371, 0.977, 8.578], [4.09, 2.63, 11.43], [2.216, 0.059, 10.301], [2.702, 7.331, 5.439], [9.688, 4.899, 7.424], [8.979, 2.593, 8.398], [5.714, 4.137, 5.346], [1.737, 5.814, 10.966], [3.732, 4.206, 11.564], [8.282, 5.054, 9.554], [9.943, 1.676, 7.446], [3.757, 6.78, 12.252], [5.21, 1.019, 7.727], [3.532, 9.487, 12.335], [9.968, 0.856, 23.847], [1.148, 9.603, 18.372], [10.042, 4.338, 20.22], [1.218, 3.249, 21.831], [2.971, 4.666, 22.312], [1.218, 2.003, 23.418], [8.224, 7.248, 23.422], [8.182, 3.324, 16.326], [6.47, 4.667, 22.311], [8.241, 3.003, 19.737], [4.582, 1.554, 18.156], [8.218, 8.261, 19.696], [9.954, 7.171, 19.945], [2.937, 0.302, 18.545], [1.355, 6.943, 18.139], [8.23, 8.497, 21.839], [6.481, 1.871, 19.806], [1.22, 5.776, 22.031], [9.971, 9.912, 22.325], [1.222, 8.498, 21.838], [1.199, 3.0, 19.689], [4.737, 9.484, 18.188], [9.974, 8.544, 23.801], [2.97, 8.546, 23.795], [8.219, 2.001, 23.417], [2.968, 3.299, 23.787], [10.466, 7.35, 15.79], [6.475, 5.553, 18.297], [9.969, 3.297, 23.792], [4.719, 0.528, 22.028], [8.373, 4.364, 18.284], [9.954, 1.85, 19.765], [6.546, 7.075, 19.883], [4.787, 6.811, 18.052], [4.822, 8.155, 19.736], [3.05, 5.675, 18.448], [4.721, 5.78, 22.024], [2.421, 2.516, 15.363], [6.467, 3.298, 23.782], [1.268, 4.34, 18.135], [2.968, 9.914, 22.321], [6.439, 0.44, 18.305], [2.974, 6.104, 23.84], [6.441, 4.388, 20.067], [8.222, 0.524, 22.032], [1.296, 1.555, 17.965], [2.886, 1.828, 19.971], [2.778, 9.837, 16.36], [2.969, 0.858, 23.843], [4.603, 4.248, 18.156], [1.217, 0.526, 22.034], [4.717, 3.254, 21.828], [6.469, 9.915, 22.32], [8.149, 1.788, 17.853], [6.471, 6.104, 23.839], [10.013, 0.115, 16.283], [8.225, 3.249, 21.83], [8.222, 5.777, 22.028], [9.972, 0.342, 18.368], [4.663, 2.958, 19.708], [4.718, 2.004, 23.412], [4.722, 7.25, 23.418], [9.97, 6.102, 23.844], [9.971, 4.664, 22.316], [2.719, 5.774, 16.253], [1.221, 7.249, 23.423], [2.945, 4.385, 20.144], [6.472, 8.546, 23.792], [3.015, 9.626, 20.183], [4.72, 8.502, 21.836], [6.467, 0.857, 23.841], [1.22, 8.204, 19.781], [3.05, 7.101, 19.95], [3.841, 8.086, 14.604], [7.048, 6.399, 11.422], [4.932, 2.822, 15.914], [5.024, 9.072, 16.081], [9.93, 3.987, 15.781], [9.875, 9.679, 20.169], [6.481, 9.65, 20.105], [8.746, 8.289, 16.208], [1.337, 0.836, 15.761], [6.643, 4.616, 16.496], [6.917, 8.52, 15.429], [10.023, 5.712, 18.437], [7.263, 2.417, 14.927], [1.403, 4.206, 15.969], [7.402, 0.167, 14.17], [8.216, 9.626, 18.105], [1.903, 7.796, 16.117], [5.976, 0.437, 16.295]]}, "structure_after_r2SCAN": {"cell_angstrom": [10.5, 10.5, 29.0], "elements": "O O O Si O O Si O O Si Si Si O O Si Si O Si O Si O Si Si Si O O Si O Si O O O Si Si O O Si O O Si O O Si O O O O O O O O O O Si O Si Si O O Si O O O O O O O O Si O O O O O O O Hf Hf Hf Hf Hf Hf O Hf O Hf O O O O Hf O Hf O O O Hf O O Hf O O O O O O Hf Hf O O O O Hf Hf O O O O O O O O O O Hf O O O O O Hf Hf Hf Hf O Hf O Hf O O O O O Hf O O O Sr In O O O In In O O In O In Sr O In O", "tags": "1001000010000011101111011111001000101000010000101111001100011000011101012112222121111112122211222211221111112121212121112122212122112222121212211111111111111111111", "positions_angstrom": [[1.174, 10.415, 12.756], [1.394, 6.51, 7.411], [8.62, 4.161, 5.153], [0.393, 6.637, 11.027], [8.257, 10.079, 8.693], [5.277, 7.773, 5.625], [3.845, 8.242, 6.193], [9.301, 0.424, 6.592], [5.356, 8.206, 10.159], [4.896, 7.31, 8.904], [1.675, 0.043, 8.779], [8.517, 4.153, 8.281], [9.757, 8.275, 7.325], [2.667, 0.768, 7.742], [8.432, 10.192, 10.316], [6.989, 2.462, 11.069], [6.509, 2.69, 9.521], [6.628, 7.547, 6.479], [4.141, 6.037, 9.63], [2.522, 0.11, 11.866], [4.025, 2.151, 9.857], [6.5, 7.906, 11.287], [4.367, 3.67, 6.196], [4.196, 8.107, 12.95], [9.939, 10.022, 10.853], [9.655, 5.758, 11.64], [8.204, 5.251, 11.132], [0.669, 7.954, 11.918], [2.022, 5.938, 6.028], [6.277, 7.185, 8.046], [7.67, 8.945, 10.996], [3.202, 4.806, 6.062], [3.911, 0.792, 6.731], [8.727, 9.536, 7.243], [5.618, 2.306, 11.947], [3.847, 7.892, 7.797], [10.448, 9.38, 12.306], [3.892, 2.138, 5.773], [4.679, 3.568, 7.785], [0.535, 7.675, 8.131], [0.061, 2.708, 6.322], [7.796, 3.751, 11.64], [7.195, 4.681, 5.824], [7.486, 8.92, 6.411], [1.434, 8.998, 8.375], [0.747, 5.16, 5.311], [9.341, 9.304, 13.403], [3.81, 9.864, 5.95], [10.484, 7.094, 9.529], [7.802, 1.047, 11.029], [5.795, 8.347, 12.67], [3.126, 1.582, 12.202], [7.202, 4.192, 7.362], [10.064, 4.243, 5.973], [8.477, 6.835, 17.49], [3.36, 5.681, 11.037], [5.148, 2.332, 8.714], [7.341, 6.294, 5.762], [0.371, 0.977, 8.578], [4.093, 2.596, 11.408], [2.222, 0.036, 10.287], [2.702, 7.331, 5.439], [9.688, 4.899, 7.424], [8.979, 2.593, 8.398], [5.714, 4.137, 5.346], [1.746, 5.743, 10.909], [3.747, 4.173, 11.529], [8.297, 5.055, 9.549], [9.943, 1.676, 7.446], [3.78, 6.746, 12.172], [5.21, 1.019, 7.727], [3.52, 9.429, 12.297], [10.16, 0.751, 23.393], [1.316, 9.504, 17.978], [10.222, 4.249, 19.759], [1.41, 3.144, 21.377], [3.163, 4.562, 21.858], [1.41, 1.899, 22.965], [8.416, 7.144, 22.968], [8.35, 3.144, 15.855], [6.662, 4.563, 21.858], [8.41, 2.909, 19.285], [4.796, 1.491, 17.667], [8.427, 8.14, 19.252], [10.178, 7.083, 19.543], [3.124, 0.195, 18.044], [1.551, 6.87, 17.69], [8.422, 8.393, 21.386], [6.657, 1.778, 19.379], [1.412, 5.672, 21.578], [10.163, 9.808, 21.871], [1.414, 8.394, 21.385], [1.385, 2.898, 19.227], [4.865, 9.398, 17.808], [10.166, 8.44, 23.348], [3.162, 8.442, 23.341], [8.411, 1.897, 22.963], [3.16, 3.194, 23.333], [10.787, 7.244, 15.211], [6.748, 5.453, 17.804], [10.161, 3.193, 23.338], [4.911, 0.424, 21.574], [8.6, 4.237, 17.773], [10.121, 1.763, 19.348], [6.719, 6.97, 19.388], [5.066, 6.814, 17.403], [5.024, 8.074, 19.323], [3.257, 5.556, 17.939], [4.913, 5.676, 21.57], [2.581, 2.495, 14.964], [6.659, 3.193, 23.329], [1.451, 4.26, 17.665], [3.16, 9.81, 21.867], [6.627, 0.312, 17.886], [3.166, 5.999, 23.386], [6.689, 4.302, 19.59], [8.414, 0.42, 21.579], [1.413, 1.478, 17.541], [3.085, 1.737, 19.474], [2.828, 9.911, 15.985], [3.161, 0.754, 23.389], [4.844, 4.216, 17.729], [1.409, 0.422, 21.58], [4.909, 3.15, 21.375], [6.661, 9.811, 21.867], [8.305, 1.671, 17.408], [6.663, 6.0, 23.386], [10.18, -0.099, 15.905], [8.417, 3.144, 21.377], [8.414, 5.673, 21.574], [10.14, 0.233, 17.989], [4.856, 2.863, 19.251], [4.91, 1.9, 22.959], [4.914, 7.146, 22.965], [10.162, 5.998, 23.391], [10.163, 4.559, 21.863], [2.916, 5.662, 15.828], [1.413, 7.145, 22.969], [3.119, 4.284, 19.661], [6.664, 8.442, 23.338], [3.188, 9.522, 19.735], [4.912, 8.398, 21.382], [6.659, 0.753, 23.387], [1.45, 8.102, 19.353], [3.304, 6.976, 19.427], [3.987, 7.975, 14.526], [7.048, 6.378, 11.376], [5.049, 2.757, 15.501], [5.52, 8.473, 15.961], [10.135, 3.593, 15.201], [10.04, 9.583, 19.736], [6.664, 9.543, 19.667], [9.156, 8.353, 15.652], [1.419, 0.866, 15.359], [6.844, 4.492, 16.011], [7.269, 8.161, 14.98], [10.221, 5.623, 18.044], [7.335, 2.208, 14.529], [1.519, 4.202, 15.479], [7.282, -0.054, 13.822], [8.396, 9.518, 17.695], [2.115, 7.828, 15.792], [6.182, 0.037, 15.934]]}, "run_times": ["melt and quench of 2 cells with the learned potential PET-MAD, 64 runs (163 atoms): 2,027 to 4,912 s each on 4 vCPUs (AMD EPYC, Intel Xeon).", "r²SCAN relaxation, 127 runs (163 atoms): 136 to 1,043 s each on 16 vCPUs (AMD EPYC, Intel Xeon).", "HSE06 single point, 4 runs (163 atoms): 420 to 833 s each on 16 vCPUs (AMD EPYC, Intel Xeon)."]}